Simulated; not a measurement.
{"material": "amorphous SiO₂/largely crystalline HfO₂ with an oxide layer of 75% Ge and 25% Al", "family": "dipole layers between amorphous silica and largely crystalline hafnia", "design": {"dopant": "Ge", "codopant": "Al", "share": 25}, "added_cations_1e14_per_cm2": {"Al": 1.81, "Ge": 5.44}, "method": "Learned potentials made this structure. NEP89 quenched the two films, and PET-MAD relaxed them, and then, with every mass set to 25 u, melted the middle of the stack at 5000 K, held it at 3200 K for 4.5 ps, cooled it to 1400 K in 9 ps and then to 100 K, and relaxed it. r²SCAN at 500 eV (PAW, Γ point, dipole correction) then relaxed it for up to 12 steps, towards 0.12 eV/Å. Atoms tagged 0 stayed where the potentials put them, and those tagged 2 moved as one body. The undoped stacks' and crystalline oxides' values were calculated beforehand in the DFT code, with the same PAW files. A threshold shift is the vacuum step of a blank, which is the same stack with a layer of HfO₂, less this stack's.", "check_against_measurements": "This method missed its check: for six elements, differences between mean shifts were 0.32 V off, where 0.25 was allowed and predicting no change gives 0.44. That supports a large change's direction, and not its size. The other quantities are unchecked. Measured with Al alone, in other stacks: +40 mV for each 10¹⁴/cm² (Suarez-Segovia et al., IEEE Electron Device Letters), and +0.12 V for 0.56 nm of its oxide (Zheng et al., IEEE Transactions on Electron Devices, 2022). No measured shift was compared for Ge.", "limits": "There is no silicon channel, gate metal or fixed charge, and the layer was put at the interface by hand. The potentials have no explicit long-range electrostatics. PET-MAD's energies favour large dipoles more than r²SCAN's do, so it probably exaggerates differences between layers. The slab's free faces can set its gap. The melt's height is fixed by an assumed volume for each oxide, which the added thickness mostly repeats.", "note": "This is one small glass. Its step scatters from glass to glass by 0.6 to 1.2 V, depending on the layer, so only the mean of many is a prediction. A state's shares are as the DFT code divides it among the atoms, and another division would give other shares.", "zero_of_the_shifts": "The blank only adds HfO₂ to HfO₂, which should shift nothing, yet its vacuum step lies 0.26 ± 0.05 V from that of the stack with no layer, for an unknown cause. So the zero of these shifts is unsure by about that much, and those from the blank were mostly more negative than the measured ones.", "threshold_shift_of_all_cells_V": {"mean": 0.017, "standard_error": 0.077, "cells": 126, "mean_from_the_stack_with_no_layer": 0.277}, "r2SCAN": {"vacuum_step_hafnia_less_silica_eV": -1.325, "slab_gap_eV": 3.664, "highest_filled_state_shares": {"O": 0.93, "Si": 0.0, "Hf": 0.06, "Ge": 0.0, "Al": 0.01}, "lowest_empty_state_shares": {"O": 0.58, "Si": 0.02, "Hf": 0.09, "Ge": 0.29, "Al": 0.01}, "threshold_shift_V": 0.374, "largest_force_left_eV_per_angstrom": 0.084, "dopants": {"Al": {"effective_coordination_number": 3.69, "oxygen_bond_angstrom": 1.755, "share_of_its_oxygens_on_Si": 0.0, "share_of_its_oxygens_on_Hf": 0.75}, "Ge": {"effective_coordination_number": 4.13, "oxygen_bond_angstrom": 1.777, "share_of_its_oxygens_on_Si": 0.26, "share_of_its_oxygens_on_Hf": 0.42}}, "Si_O_Si_bridges": 45, "oxygens_on_one_Si": 6, "O_O_bonds": 0}, "structure_from_the_learned_potentials": {"cell_angstrom": [10.5, 10.5, 29.0], "elements": "O O O O Si O O Si O O O Si O O Si O O Si O O O O O O O O O O Si O Si O Si O O Si O Si O O O O Si O Si O O Si O O Si Si Si O O Si O O O O O Si Si O Si Si O Si Si Si O O O O O O O O O O Hf Hf Hf Hf Hf O Hf O O Hf Hf O O O O O O O O Hf O O O Hf Hf O Hf O O Hf Hf O Hf O O Hf O O O O O O Hf O O Hf Hf Hf O O Hf Hf Hf O Hf O O O O O O O O O Ge Al O O O O O Ge O Ge O O O O Ge O Ge O O O Al Ge O", "tags": "01000010101100001000110010110110011101110110101010101000111111100011011021212121222121112212122222112212122111122221211112211211211122221111122111111111111111111111111", "positions_angstrom": [[1.927, 1.31, 7.689], [7.167, 9.937, 12.637], [3.949, 4.829, 5.918], [0.362, 1.265, 5.568], [1.901, 1.433, 6.056], [4.692, 8.739, 5.434], [6.72, 7.442, 11.667], [2.369, 4.428, 6.048], [1.171, 1.496, 12.187], [0.579, 6.617, 7.491], [0.161, 4.942, 9.604], [5.614, 6.818, 10.656], [9.398, 4.539, 7.269], [5.057, 4.369, 8.118], [8.849, 8.543, 6.113], [2.846, 0.21, 5.542], [8.751, 7.97, 13.225], [0.757, 1.27, 8.805], [10.086, 7.746, 5.392], [2.122, 8.178, 5.912], [9.157, 0.97, 12.113], [0.054, 6.707, 11.611], [7.41, 8.107, 5.48], [7.438, 3.297, 8.494], [5.611, 3.036, 10.377], [5.612, 6.641, 6.727], [5.073, 7.821, 9.485], [2.317, 7.958, 10.958], [5.364, 5.053, 6.687], [8.867, 4.906, 11.762], [4.866, 2.843, 11.798], [6.166, 9.104, 7.552], [8.04, 3.655, 7.017], [3.263, 3.136, 11.596], [8.694, 6.539, 9.632], [9.103, 8.07, 9.275], [9.86, 1.13, 8.001], [0.094, 0.416, 11.623], [3.028, 0.709, 10.604], [1.314, 2.506, 9.762], [2.357, 2.89, 5.494], [5.092, 1.249, 12.066], [7.777, 8.585, 11.999], [6.804, 4.389, 6.206], [2.199, 2.047, 11.05], [1.598, 4.3, 7.503], [4.354, 9.254, 11.93], [5.981, 8.136, 6.244], [3.852, 5.529, 17.842], [1.528, 5.65, 5.293], [4.454, 0.128, 11.104], [9.491, 1.085, 6.414], [6.154, 4.043, 9.271], [8.904, 10.156, 5.962], [3.611, 9.394, 7.74], [0.962, 7.053, 5.974], [7.388, 1.834, 13.982], [0.188, 8.24, 9.565], [8.417, 8.938, 10.501], [0.343, 0.259, 10.021], [6.266, 5.474, 10.046], [8.126, 0.565, 13.329], [3.475, 7.906, 12.087], [8.875, 8.168, 7.687], [4.966, 9.235, 8.631], [0.256, 5.11, 8.007], [4.358, 6.602, 11.683], [9.644, 5.673, 10.616], [3.306, 9.262, 6.14], [0.746, 8.129, 11.071], [5.251, 10.397, 9.701], [8.444, 2.309, 6.193], [2.535, 6.513, 23.645], [2.162, 10.485, 19.893], [2.531, 1.263, 23.648], [3.056, 7.995, 16.409], [6.033, 8.953, 23.704], [6.333, 3.75, 15.861], [4.28, 1.303, 21.694], [2.818, 7.946, 13.536], [9.534, 5.142, 22.174], [4.283, 2.556, 23.278], [0.784, 7.805, 23.275], [9.754, 4.128, 18.132], [7.782, 7.806, 23.275], [0.785, 1.693, 15.075], [0.792, 6.831, 19.528], [9.608, 0.11, 20.034], [7.782, 1.306, 21.693], [0.783, 2.555, 23.276], [0.732, 1.4, 19.496], [2.534, 8.953, 23.707], [9.518, 7.805, 19.716], [0.785, 4.027, 21.887], [0.779, 1.304, 21.692], [2.533, 3.704, 23.705], [9.532, 6.51, 23.646], [7.78, 6.555, 21.691], [2.597, 5.269, 20.042], [2.763, 9.215, 18.376], [6.031, 6.512, 23.645], [9.533, 3.701, 23.699], [0.185, 0.335, 17.639], [2.535, 10.392, 22.179], [9.37, 9.221, 18.22], [6.033, 1.263, 23.648], [6.033, 5.142, 22.175], [3.937, 2.608, 17.707], [9.51, 5.321, 19.96], [7.855, 6.531, 19.519], [4.471, 1.768, 19.627], [7.783, 9.278, 21.888], [6.033, 10.392, 22.178], [9.534, 8.95, 23.699], [6.034, 3.704, 23.702], [7.775, 1.466, 19.635], [4.281, 6.553, 21.689], [2.576, 7.797, 19.863], [0.871, 5.393, 18.063], [7.874, 0.232, 18.075], [6.029, 5.744, 20.022], [4.283, 4.026, 21.888], [4.283, 7.804, 23.276], [0.931, 2.843, 17.952], [0.354, 9.353, 12.084], [7.783, 2.556, 23.276], [6.073, 9.68, 18.117], [9.48, 5.776, 13.492], [4.283, 9.276, 21.889], [2.572, 2.616, 19.916], [2.534, 3.933, 18.391], [4.208, 6.567, 19.611], [9.535, 10.391, 22.176], [0.787, 9.278, 21.889], [2.533, 5.141, 22.175], [7.782, 4.028, 21.887], [6.124, 0.12, 20.075], [5.726, 6.506, 16.066], [6.212, 2.68, 19.478], [9.068, 8.475, 16.372], [9.411, 2.651, 19.462], [9.533, 1.259, 23.648], [0.782, 6.552, 21.691], [8.076, 5.712, 14.815], [4.008, 6.422, 16.333], [4.261, 1.133, 16.556], [4.265, 0.195, 18.473], [0.071, 4.286, 13.983], [0.866, 8.385, 18.138], [5.513, 3.642, 13.036], [9.055, 10.376, 14.47], [1.956, 7.529, 14.99], [7.408, 8.164, 18.488], [1.059, 0.361, 16.087], [0.249, 7.135, 14.553], [4.63, 8.164, 18.464], [4.487, 1.927, 15.002], [2.687, 0.21, 16.654], [7.065, 5.3, 16.145], [7.932, 5.377, 17.731], [9.662, 8.728, 14.765], [5.616, 10.477, 16.435], [0.911, 9.328, 15.154], [2.743, 5.867, 15.239], [10.305, 3.066, 15.111], [5.917, 2.714, 14.5], [9.251, 3.452, 16.378]]}, "structure_after_r2SCAN": {"cell_angstrom": [10.5, 10.5, 29.0], "elements": "O O O O Si O O Si O O O Si O O Si O O Si O O O O O O O O O O Si O Si O Si O O Si O Si O O O O Si O Si O O Si O O Si Si Si O O Si O O O O O Si Si O Si Si O Si Si Si O O O O O O O O O O Hf Hf Hf Hf Hf O Hf O O Hf Hf O O O O O O O O Hf O O O Hf Hf O Hf O O Hf Hf O Hf O O Hf O O O O O O Hf O O Hf Hf Hf O O Hf Hf Hf O Hf O O O O O O O O O Ge Al O O O O O Ge O Ge O O O O Ge O Ge O O O Al Ge O", "tags": "01000010101100001000110010110110011101110110101010101000111111100011011021212121222121112212122222112212122111122221211112211211211122221111122111111111111111111111111", "positions_angstrom": [[1.927, 1.31, 7.689], [7.181, 9.818, 12.636], [3.949, 4.829, 5.918], [0.362, 1.265, 5.568], [1.901, 1.433, 6.056], [4.692, 8.739, 5.434], [6.703, 7.373, 11.643], [2.369, 4.428, 6.048], [1.19, 1.436, 12.18], [0.579, 6.617, 7.491], [0.184, 4.896, 9.59], [5.609, 6.786, 10.611], [9.398, 4.539, 7.269], [5.057, 4.369, 8.118], [8.849, 8.543, 6.113], [2.846, 0.21, 5.542], [8.76, 7.802, 13.162], [0.757, 1.27, 8.805], [10.086, 7.746, 5.392], [2.122, 8.178, 5.912], [9.192, 0.868, 12.168], [0.074, 6.637, 11.568], [7.41, 8.107, 5.48], [7.438, 3.297, 8.494], [5.612, 3.056, 10.393], [5.612, 6.641, 6.727], [5.064, 7.814, 9.467], [2.329, 7.908, 10.885], [5.364, 5.053, 6.687], [8.854, 4.813, 11.668], [4.871, 2.799, 11.801], [6.166, 9.104, 7.552], [8.04, 3.655, 7.017], [3.271, 3.09, 11.606], [8.721, 6.501, 9.59], [9.107, 8.042, 9.263], [9.86, 1.13, 8.001], [0.119, 0.35, 11.62], [3.036, 0.678, 10.588], [1.318, 2.491, 9.771], [2.357, 2.89, 5.494], [5.116, 1.203, 12.036], [7.783, 8.48, 11.976], [6.804, 4.389, 6.206], [2.207, 2.012, 11.048], [1.598, 4.3, 7.503], [4.348, 9.202, 11.889], [5.981, 8.136, 6.244], [3.793, 5.112, 17.626], [1.528, 5.65, 5.293], [4.456, 0.088, 11.09], [9.491, 1.085, 6.414], [6.158, 4.034, 9.262], [8.904, 10.156, 5.962], [3.611, 9.394, 7.74], [0.962, 7.053, 5.974], [7.406, 1.684, 13.976], [0.186, 8.224, 9.548], [8.402, 8.883, 10.488], [0.341, 0.244, 10.01], [6.299, 5.476, 9.99], [8.15, 0.41, 13.351], [3.479, 7.844, 12.019], [8.875, 8.168, 7.687], [4.966, 9.235, 8.631], [0.256, 5.11, 8.007], [4.353, 6.535, 11.622], [9.653, 5.627, 10.577], [3.306, 9.262, 6.14], [0.76, 8.062, 11.04], [5.268, 10.391, 9.693], [8.444, 2.309, 6.193], [2.533, 6.004, 23.479], [2.179, 10.034, 19.744], [2.529, 0.754, 23.482], [3.028, 7.62, 16.304], [6.031, 8.444, 23.538], [6.271, 3.46, 15.868], [4.278, 0.794, 21.528], [2.808, 7.864, 13.461], [9.532, 4.632, 22.008], [4.281, 2.047, 23.112], [0.782, 7.296, 23.11], [9.755, 3.686, 17.978], [7.78, 7.297, 23.109], [0.874, 1.427, 14.992], [0.795, 6.369, 19.371], [9.6, -0.369, 19.878], [7.78, 0.796, 21.527], [0.781, 2.046, 23.11], [0.727, 0.957, 19.356], [2.532, 8.444, 23.541], [9.528, 7.333, 19.587], [0.783, 3.518, 21.722], [0.777, 0.795, 21.526], [2.531, 3.195, 23.539], [9.53, 6.001, 23.48], [7.778, 6.046, 21.525], [2.615, 4.791, 19.874], [2.77, 8.759, 18.236], [6.029, 6.003, 23.48], [9.531, 3.192, 23.533], [0.175, -0.076, 17.516], [2.533, 9.882, 22.013], [9.369, 8.778, 18.112], [6.031, 0.754, 23.482], [6.031, 4.633, 22.009], [3.942, 2.154, 17.582], [9.508, 4.843, 19.802], [7.859, 6.08, 19.382], [4.45, 1.279, 19.477], [7.781, 8.769, 21.722], [6.031, 9.883, 22.012], [9.532, 8.441, 23.533], [6.032, 3.194, 23.536], [7.758, 0.997, 19.48], [4.279, 6.044, 21.523], [2.582, 7.324, 19.701], [0.865, 4.948, 17.896], [7.866, -0.211, 17.91], [6.026, 5.275, 19.848], [4.281, 3.517, 21.722], [4.281, 7.295, 23.11], [0.929, 2.401, 17.818], [0.378, 9.282, 12.06], [7.781, 2.047, 23.11], [6.084, 9.216, 17.919], [9.487, 5.532, 13.443], [4.281, 8.767, 21.723], [2.557, 2.156, 19.773], [2.537, 3.472, 18.237], [4.214, 6.093, 19.438], [9.533, 9.882, 22.01], [0.785, 8.769, 21.723], [2.531, 4.632, 22.01], [7.78, 3.519, 21.721], [6.121, -0.378, 19.904], [5.72, 6.209, 15.974], [6.188, 2.197, 19.356], [9.034, 8.106, 16.241], [9.394, 2.175, 19.285], [9.531, 0.75, 23.482], [0.78, 6.043, 21.525], [8.05, 5.412, 14.714], [3.991, 6.058, 16.152], [4.262, 0.694, 16.414], [4.282, -0.27, 18.291], [0.055, 3.998, 13.824], [0.856, 7.947, 18.01], [5.503, 3.52, 13.094], [9.056, 10.179, 14.481], [1.955, 7.261, 14.844], [7.423, 7.721, 18.368], [1.057, 0.058, 15.98], [0.257, 6.847, 14.459], [4.642, 7.708, 18.328], [4.493, 1.587, 14.91], [2.676, -0.179, 16.528], [7.05, 4.996, 16.046], [7.966, 4.994, 17.591], [9.642, 8.493, 14.674], [5.601, 10.028, 16.246], [0.882, 9.044, 15.036], [2.79, 5.6, 14.95], [10.332, 2.756, 14.934], [5.887, 2.464, 14.474], [9.262, 3.078, 16.2]]}, "run_times": ["melt and quench of 2 cells with the learned potential PET-MAD, 64 runs (167 atoms): 1,915 to 5,042 s each on 4 vCPUs (AMD EPYC, Intel Xeon).", "r²SCAN relaxation, 128 runs (167 atoms): 102 to 1,306 s each on 16 vCPUs (AMD EPYC, Intel Xeon).", "HSE06 single point, 4 runs (167 atoms): 376 to 426 s each on 16 vCPUs (AMD EPYC)."]}